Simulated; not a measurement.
{"material": "NbIr₃ on Ge(111)", "family": "metallic compounds on silicon and germanium", "design": {"semiconductor": "Ge", "face": "(111)", "contact": "NbIr3"}, "name": "NbIr₃ on Ge(111)", "semiconductor": "Ge", "semiconductor_face": "(111)", "contact": "NbIr3", "contact_structure": "relaxed from COD 1538111", "contact_space_group": "Pm-3m", "spin": "none, so any magnetic order is left out", "terminating_element": null, "segregated_element": null, "method": "Periodic cells of alternating semiconductor and contact, each with two interfaces and its own orientation of the contact, which takes the strain. The learned potential PET-MAD chose each cell's endings and arrangement. Our DFT code then relaxed all but the semiconductor's middle in r²SCAN (PAW, 480 eV). A barrier joins r²SCAN's Fermi level to the bulk's HSE06 band edges through the electrostatic potential in that middle, with spin–orbit coupling in the valence edge. It and the interface energy are means of the cell's two interfaces. The interface energy is against the bulk semiconductor and the strained contact, whose strain energy is the learned potential's, at the chemical potentials given, which are in the middle of any range that is left free, and against the pure element for any added atoms. That with no reservoir has each cell at the potentials that favour it least, of those that the two crystals allow. A relaxation has settled once its forces are under 0.12 eV/Å and the next step promises under 0.03 eV, or once they are under 0.35 eV/Å and two steps have gained under 0.03 eV.", "check_against_measurements": {"summary": "This method failed its comparison with measurements on such contacts. Against published barriers of 12 compound contacts on Si and Ge, half of them sputtered nitrides and most with one reading, it was 0.30 eV off (root mean square). The difference between two contacts was 0.36 eV off, which is worse than the 0.26 eV of predicting none, and had the right sign in only 7 of 18 pairs that differ by 0.2 eV or more. Three of the nitrides, including the worst miss, had an amorphous layer at the interface, which the calculation lacks, but it fails without them too. SiGe and interface energies are unchecked. So these values are this method's, and aren't known to be a real contact's.", "properties": {}}, "known_limit": "In the comparison with measurements, six of the seven contacts on Ge whose electron barriers were calculated under 0.35 eV measure 0.49 to 0.60 eV. So a low calculated electron barrier on Ge, or a high one for holes, is probably not a real contact's.", "notes": ["every interface is clean and at 0 K; the search lets the outer 3 to 4 Å of each crystal mix, which for a reactive metal can take up most or all of the contact, as that may be only 11 Å thick", "the search is short and can miss the lowest arrangement, and the barriers have no image lowering or band bending", "the k-mesh is shifted to leave out the zone's centre, so states at a band's very edge aren't sampled; a negative barrier means that the Fermi level lies in the band, and its size is rough", "VASP supplied the band edges' small steps from the k-mesh to the true extrema, and the spin–orbit shift"], "caution": "Some of these results are doubtful; see the notes after them.", "electron_barrier_eV": 0.57, "hole_barrier_eV": 0.08, "hse06_band_gap_eV": 0.65, "interface_energy_J_per_m2": 1.46, "interface_energy_with_no_reservoir_J_per_m2": 1.61, "values_are": "means over the cells", "cells_without_a_result": 0, "barrier_standard_error_eV": 0.1, "barrier_standard_error_is": "from the 0.14 eV by which such a contact's cells usually scatter", "chemical_potentials_against_the_elements_eV": {"Ge": 0.0, "Nb": -1.35, "Ir": -0.45}, "cells": [{"contact_face": "(111)", "contact_strains_percent": [-3.7, -3.7], "area_angstrom2": 97.6, "formula": "Ge105Ir74Nb23", "electron_barrier_eV": 0.51, "hole_barrier_eV": 0.14, "interface_energy_J_per_m2": 1.42, "rough_electron_barriers_at_the_semiconductors_upper_and_lower_faces_from_the_field_in_its_middle_eV": [0.7, 0.33], "k_mesh": [4, 4, 1], "largest_force_eV_per_angstrom": 0.076, "relaxation_settled": true, "thickest_mixed_layer_angstrom": 0.6, "contact_atoms": 97, "contact_atoms_over_3.6_angstrom_from_the_semiconductors": 60, "structure_from_the_learned_potential": {"lattice_angstrom": [[-2.007, 10.427, 0.0], [-8.027, -6.951, 0.0], [-2.879, -8.01, 38.157]], "species": ["Nb", "Ir", "Ir", "Ir", "Nb", "Nb", "Nb", "Ir", "Ir", "Ir", "Ir", "Ir", "Ir", "Ir", "Ir", "Ir", "Ge", "Ir", "Ir", "Ir", "Ir", "Nb", "Ir", "Ir", "Nb", "Nb", "Ir", "Ir", "Ir", "Ir", "Ir", "Ir", "Ge", "Ge", "Ge", "Ge", "Ge", "Ge", "Ge", "Ge", "Ge", "Ge", "Ge", "Ge", "Ge", "Ge", "Ge", "Ge", "Ge", "Ge", "Ge", "Ge", "Ge", "Ge", "Ge", "Ge", "Ge", "Ge", "Ge", "Ge", "Ge", "Ge", "Ge", "Ge", "Ge", "Ge", "Ge", "Ge", "Ge", "Ge", "Ge", "Ge", "Ge", "Ge", "Ge", "Ge", "Ge", "Ge", "Ge", "Ge", "Ge", "Ge", "Ge", "Ge", "Ge", "Ge", "Ge", "Ge", "Ge", "Ge", "Ge", "Ge", "Ge", "Ge", "Ge", "Ge", "Ge", "Ge", "Ge", "Ge", "Ge", "Ge", "Ge", "Ge", "Ge", "Ge", "Ge", "Ge", "Ge", "Ge", "Ge", "Ge", "Ge", "Ge", "Ge", "Ge", "Ge", "Ge", "Ge", "Ge", "Ge", "Ge", "Ge", "Ge", "Ge", "Ge", "Ge", "Ir", "Ge", "Ge", "Ir", "Ge", "Ge", "Ge", "Ge", "Ge", "Ge", "Ge", "Ir", "Ir", "Ir", "Ir", "Nb", "Nb", "Ir", "Ir", "Nb", "Ir", "Ir", "Ir", "Nb", "Ir", "Ir", "Ir", "Ir", "Ir", "Ir", "Ir", "Ir", "Nb", "Ir", "Ir", "Ir", "Nb", "Ir", "Ir", "Ir", "Nb", "Ir", "Nb", "Nb", "Nb", "Nb", "Nb", "Ir", "Ir", "Ir", "Ir", "Ir", "Ir", "Ir", "Ir", "Ir", "Ir", "Ir", "Ir", "Nb", "Nb", "Nb", "Nb", "Ir", "Ir", "Ir", "Ir", "Ir", "Ir", "Ir", "Ir", "Ir", "Ir", "Ir", "Ir"], "cartesian_positions_angstrom": [[-1.784, 7.115, -15.363], [-3.316, 2.744, -15.497], [-1.295, 4.493, -15.488], [-3.823, 5.374, -15.495], [-5.817, 3.628, -15.331], [-4.809, -1.59, -15.314], [-0.807, 1.891, -15.35], [-8.337, 4.483, -15.449], [-7.84, 1.892, -15.44], [-4.321, 7.96, -15.442], [-5.307, 1.01, -15.426], [-2.301, 9.704, -15.444], [-7.323, -0.73, -15.422], [-6.827, -3.326, -15.421], [-2.813, 0.155, -15.422], [-6.305, 6.231, -15.413], [-2.849, 4.261, -13.334], [-3.296, 6.801, -13.224], [-4.801, 2.472, -13.182], [-7.344, 3.334, -13.156], [-6.346, -1.88, -13.16], [-6.828, 0.751, -13.249], [-8.862, -1.064, -13.165], [-7.817, -6.246, -13.155], [-1.816, -1.037, -13.245], [-5.8, -4.51, -13.242], [-2.35, 1.663, -13.137], [-8.328, -3.603, -13.119], [-4.313, -0.111, -13.055], [-3.816, -2.769, -13.03], [-5.267, 5.076, -12.88], [-9.311, 1.594, -12.772], [-5.91, 3.42, -11.191], [-4.49, 6.705, -11.122], [-8.463, 0.075, -11.048], [-2.842, 0.246, -11.041], [-5.38, -2.86, -11.016], [-5.777, -0.388, -11.034], [-7.316, -4.892, -11.047], [-1.644, 2.793, -10.999], [-2.284, 9.879, -10.981], [-6.022, 3.446, -8.714], [-3.988, 0.021, -8.743], [-4.101, 6.928, -8.665], [-5.977, -3.449, -8.633], [-2.027, 3.475, -8.655], [-8.136, 0.015, -8.608], [-2.019, 10.378, -8.568], [-6.042, 1.147, -7.832], [-8.003, 4.622, -7.827], [-4.048, 4.618, -7.816], [-8.037, -2.319, -7.823], [-4.013, -2.264, -7.763], [-2.021, 1.171, -7.754], [-2.1, 8.073, -7.753], [-8.027, -2.317, -5.325], [-2.007, 8.11, -5.325], [-6.02, 1.158, -5.325], [-8.027, 4.634, -5.325], [-2.007, 1.158, -5.325], [-4.013, 4.634, -5.325], [-4.013, -2.317, -5.325], [-6.02, -1.158, -4.506], [-8.027, 2.317, -4.506], [-4.013, 2.317, -4.506], [-6.02, 5.793, -4.506], [-8.027, -4.634, -4.506], [-2.007, 5.793, -4.506], [-2.007, -1.158, -4.506], [-6.02, -1.158, -2.048], [-8.027, 2.317, -2.048], [-4.013, 2.317, -2.048], [-6.02, 5.793, -2.048], [-8.027, -4.634, -2.048], [-2.007, 5.793, -2.048], [-2.007, -1.158, -2.048], [-4.013, 0.0, -1.229], [-6.02, 3.476, -1.229], [-2.007, 3.476, -1.229], [-4.013, 6.951, -1.229], [-6.02, -3.476, -1.229], [-8.027, 0.0, -1.229], [-2.007, 10.427, -1.229], [-4.013, 0.0, 1.229], [-6.02, 3.476, 1.229], [-2.007, 3.476, 1.229], [-4.013, 6.951, 1.229], [-6.02, -3.476, 1.229], [-8.027, 0.0, 1.229], [0.0, 0.0, 1.229], [-2.007, 1.158, 2.048], [-4.013, 4.634, 2.048], [-8.027, -2.317, 2.048], [-2.007, 8.11, 2.048], [-4.013, -2.317, 2.048], [-6.02, 1.158, 2.048], [-8.027, 4.634, 2.048], [-2.007, 1.158, 4.506], [-4.013, 4.634, 4.506], [-8.027, -2.317, 4.506], [-2.007, 8.11, 4.506], [-4.013, -2.317, 4.506], [-6.02, 1.158, 4.506], [-8.027, 4.634, 4.506], [-8.027, -4.634, 5.325], [-2.007, 5.793, 5.325], [-6.02, -1.158, 5.325], [-8.027, 2.317, 5.325], [-2.007, -1.158, 5.325], [-4.013, 2.317, 5.325], [-6.02, 5.793, 5.325], [-7.937, 2.324, 7.728], [-8.028, -4.59, 7.755], [-2.006, -1.125, 7.767], [-4.068, 2.257, 7.806], [-6.118, 5.841, 7.846], [-2.005, 5.668, 7.838], [-6.023, -1.122, 7.815], [-9.946, 3.489, 8.398], [-3.997, 6.964, 8.476], [-8.085, 0.05, 8.646], [-2.068, 3.262, 8.764], [-6.147, -3.361, 8.761], [-4.0, -0.042, 8.813], [-6.014, 3.513, 8.794], [-9.257, 3.262, 10.733], [-3.889, 7.178, 10.907], [-6.491, -2.855, 11.143], [-8.719, 0.678, 11.045], [-0.863, 4.569, 11.265], [-2.333, 2.51, 11.196], [-2.437, 0.04, 11.274], [-5.06, 1.835, 11.29], [-3.771, 4.549, 11.296], [-6.807, 3.972, 11.346], [-7.905, -4.91, 11.417], [-5.126, -0.86, 11.459], [-6.298, 6.606, 11.522], [-2.694, 8.972, 12.361], [-2.153, 6.295, 12.576], [-1.177, 1.119, 13.496], [-6.156, 2.845, 13.493], [-7.686, -1.478, 13.643], [-8.775, 3.647, 13.637], [-8.153, 1.094, 13.347], [-3.116, -0.662, 13.582], [-3.637, 2.022, 13.692], [-1.667, 3.768, 13.606], [-5.648, 0.271, 13.578], [-5.149, -2.403, 13.602], [-4.513, 7.231, 13.703], [-7.129, -4.1, 13.632], [-6.687, 5.42, 13.656], [-4.13, 4.644, 13.713], [-7.724, 2.526, 15.803], [-2.674, 0.8, 15.881], [-7.22, -0.029, 15.849], [-6.204, -5.272, 15.857], [-2.166, -1.78, 15.929], [-1.774, 7.745, 15.27], [-0.192, -0.074, 15.867], [-4.183, -3.528, 15.877], [-6.694, -2.65, 15.884], [-0.678, 2.562, 15.764], [-1.188, 5.192, 15.896], [-5.204, 1.695, 15.899], [-3.174, 3.444, 15.927], [-4.694, -0.912, 15.781], [-3.669, 6.037, 15.96], [-5.702, 4.28, 15.829], [-5.69, -3.817, 18.188], [-1.666, -0.34, 18.247], [-6.702, 1.4, 18.214], [-2.667, 4.884, 18.252], [-4.184, 0.528, 18.141], [-8.202, -2.946, 18.125], [-5.192, 5.74, 18.152], [-9.21, 2.251, 18.09], [-6.192, -1.198, 18.129], [-2.17, 2.267, 18.161], [-7.196, 3.995, 18.128], [-3.17, 7.488, 18.169], [-3.691, -2.073, 18.149], [-7.704, -5.555, 18.13], [-4.688, 3.139, 18.166], [-8.713, -0.317, 18.118], [-8.705, 3.712, 20.356], [-4.687, 7.194, 20.38], [-7.703, -1.49, 20.353], [-3.684, 1.981, 20.374], [-5.192, -2.358, 20.446], [-1.177, 1.117, 20.483], [-6.192, 2.848, 20.461], [-2.174, 6.33, 20.486], [-7.205, -4.105, 20.426], [-3.187, -0.626, 20.451], [-8.206, 1.113, 20.46], [-4.191, 4.584, 20.459], [-6.695, 5.447, 20.425], [-2.674, 8.925, 20.475], [-5.69, 0.24, 20.448], [-1.673, 3.714, 20.468]]}, "structure_relaxed_in_r2scan": {"lattice_angstrom": [[-2.007, 10.427, 0.0], [-8.027, -6.951, 0.0], [-2.839, -7.993, 38.145]], "species": ["Nb", "Ir", "Ir", "Ir", "Nb", "Nb", "Nb", "Ir", "Ir", "Ir", "Ir", "Ir", "Ir", "Ir", "Ir", "Ir", "Ge", "Ir", "Ir", "Ir", "Ir", "Nb", "Ir", "Ir", "Nb", "Nb", "Ir", "Ir", "Ir", "Ir", "Ir", "Ir", "Ge", "Ge", "Ge", "Ge", "Ge", "Ge", "Ge", "Ge", "Ge", "Ge", "Ge", "Ge", "Ge", "Ge", "Ge", "Ge", "Ge", "Ge", "Ge", "Ge", "Ge", "Ge", "Ge", "Ge", "Ge", "Ge", "Ge", "Ge", "Ge", "Ge", "Ge", "Ge", "Ge", "Ge", "Ge", "Ge", "Ge", "Ge", "Ge", "Ge", "Ge", "Ge", "Ge", "Ge", "Ge", "Ge", "Ge", "Ge", "Ge", "Ge", "Ge", "Ge", "Ge", "Ge", "Ge", "Ge", "Ge", "Ge", "Ge", "Ge", "Ge", "Ge", "Ge", "Ge", "Ge", "Ge", "Ge", "Ge", "Ge", "Ge", "Ge", "Ge", "Ge", "Ge", "Ge", "Ge", "Ge", "Ge", "Ge", "Ge", "Ge", "Ge", "Ge", "Ge", "Ge", "Ge", "Ge", "Ge", "Ge", "Ge", "Ge", "Ge", "Ge", "Ge", "Ge", "Ir", "Ge", "Ge", "Ir", "Ge", "Ge", "Ge", "Ge", "Ge", "Ge", "Ge", "Ir", "Ir", "Ir", "Ir", "Nb", "Nb", "Ir", "Ir", "Nb", "Ir", "Ir", "Ir", "Nb", "Ir", "Ir", "Ir", "Ir", "Ir", "Ir", "Ir", "Ir", "Nb", "Ir", "Ir", "Ir", "Nb", "Ir", "Ir", "Ir", "Nb", "Ir", "Nb", "Nb", "Nb", "Nb", "Nb", "Ir", "Ir", "Ir", "Ir", "Ir", "Ir", "Ir", "Ir", "Ir", "Ir", "Ir", "Ir", "Nb", "Nb", "Nb", "Nb", "Ir", "Ir", "Ir", "Ir", "Ir", "Ir", "Ir", "Ir", "Ir", "Ir", "Ir", "Ir"], "cartesian_positions_angstrom": [[-1.869, 7.102, -15.305], [-3.395, 2.726, -15.489], [-1.369, 4.488, -15.516], [-3.914, 5.376, -15.492], [-5.903, 3.607, -15.26], [-4.887, -1.602, -15.241], [-0.893, 1.878, -15.26], [-8.416, 4.476, -15.437], [-7.924, 1.884, -15.428], [-4.398, 7.949, -15.436], [-5.392, 1.007, -15.412], [-2.39, 9.701, -15.425], [-7.398, -0.734, -15.418], [-6.906, -3.341, -15.412], [-2.899, 0.144, -15.4], [-6.381, 6.224, -15.397], [-2.919, 4.218, -13.371], [-3.421, 6.787, -13.214], [-4.88, 2.452, -13.136], [-7.426, 3.326, -13.137], [-6.433, -1.877, -13.126], [-6.926, 0.741, -13.223], [-8.963, -1.082, -13.161], [-7.899, -6.261, -13.125], [-1.915, -1.056, -13.259], [-5.889, -4.499, -13.24], [-2.415, 1.654, -13.008], [-8.407, -3.611, -13.092], [-4.405, -0.115, -13.022], [-3.919, -2.799, -12.751], [-5.354, 5.069, -12.988], [-9.405, 1.584, -12.833], [-5.993, 3.453, -11.206], [-4.448, 6.595, -11.069], [-8.528, 0.081, -11.072], [-2.968, 0.117, -11.009], [-5.605, -2.912, -10.95], [-5.913, -0.399, -11.003], [-7.387, -4.926, -11.051], [-1.661, 2.868, -10.981], [-2.406, 9.82, -10.998], [-6.033, 3.459, -8.714], [-3.975, 0.023, -8.68], [-4.071, 6.909, -8.618], [-5.967, -3.418, -8.554], [-2.02, 3.461, -8.606], [-8.121, 0.014, -8.621], [-2.037, 10.37, -8.598], [-6.04, 1.154, -7.842], [-8.018, 4.626, -7.84], [-4.049, 4.6, -7.8], [-8.036, -2.308, -7.812], [-3.979, -2.268, -7.749], [-2.002, 1.155, -7.746], [-2.071, 8.076, -7.745], [-8.027, -2.317, -5.325], [-2.007, 8.11, -5.325], [-6.02, 1.158, -5.325], [-8.027, 4.634, -5.325], [-2.007, 1.158, -5.325], [-4.013, 4.634, -5.325], [-4.013, -2.317, -5.325], [-6.02, -1.158, -4.506], [-8.027, 2.317, -4.506], [-4.013, 2.317, -4.506], [-6.02, 5.793, -4.506], [-8.027, -4.634, -4.506], [-2.007, 5.793, -4.506], [-2.007, -1.158, -4.506], [-6.02, -1.158, -2.048], [-8.027, 2.317, -2.048], [-4.013, 2.317, -2.048], [-6.02, 5.793, -2.048], [-8.027, -4.634, -2.048], [-2.007, 5.793, -2.048], [-2.007, -1.158, -2.048], [-4.013, 0.0, -1.229], [-6.02, 3.476, -1.229], [-2.007, 3.476, -1.229], [-4.013, 6.951, -1.229], [-6.02, -3.476, -1.229], [-8.027, 0.0, -1.229], [-2.007, 10.427, -1.229], [-4.013, 0.0, 1.229], [-6.02, 3.476, 1.229], [-2.007, 3.476, 1.229], [-4.013, 6.951, 1.229], [-6.02, -3.476, 1.229], [-8.027, 0.0, 1.229], [0.0, 0.0, 1.229], [-2.007, 1.158, 2.048], [-4.013, 4.634, 2.048], [-8.027, -2.317, 2.048], [-2.007, 8.11, 2.048], [-4.013, -2.317, 2.048], [-6.02, 1.158, 2.048], [-8.027, 4.634, 2.048], [-2.007, 1.158, 4.506], [-4.013, 4.634, 4.506], [-8.027, -2.317, 4.506], [-2.007, 8.11, 4.506], [-4.013, -2.317, 4.506], [-6.02, 1.158, 4.506], [-8.027, 4.634, 4.506], [-8.027, -4.634, 5.325], [-2.007, 5.793, 5.325], [-6.02, -1.158, 5.325], [-8.027, 2.317, 5.325], [-2.007, -1.158, 5.325], [-4.013, 2.317, 5.325], [-6.02, 5.793, 5.325], [-7.964, 2.289, 7.736], [-8.03, -4.588, 7.76], [-1.994, -1.157, 7.743], [-4.054, 2.237, 7.796], [-6.119, 5.821, 7.861], [-2.003, 5.645, 7.832], [-6.005, -1.15, 7.826], [-9.963, 3.486, 8.378], [-3.988, 6.941, 8.466], [-8.077, 0.013, 8.645], [-2.069, 3.266, 8.746], [-6.134, -3.392, 8.777], [-3.96, -0.067, 8.773], [-6.01, 3.444, 8.751], [-9.342, 3.256, 10.73], [-3.883, 7.273, 10.887], [-6.512, -2.787, 11.151], [-8.655, 0.756, 11.062], [-0.911, 4.634, 11.202], [-2.36, 2.554, 11.197], [-2.496, 0.078, 11.219], [-5.052, 1.931, 11.182], [-3.803, 4.621, 11.282], [-6.902, 4.055, 11.322], [-7.961, -4.863, 11.394], [-5.206, -0.765, 11.482], [-6.317, 6.673, 11.491], [-2.775, 9.036, 12.422], [-2.189, 6.361, 12.532], [-1.238, 1.143, 13.505], [-6.175, 2.85, 13.35], [-7.743, -1.478, 13.645], [-8.793, 3.69, 13.642], [-8.224, 1.109, 13.413], [-3.18, -0.619, 13.537], [-3.709, 2.038, 13.666], [-1.726, 3.793, 13.584], [-5.727, 0.283, 13.616], [-5.198, -2.395, 13.586], [-4.567, 7.244, 13.7], [-7.182, -4.08, 13.604], [-6.721, 5.438, 13.618], [-4.155, 4.671, 13.685], [-7.765, 2.542, 15.8], [-2.71, 0.822, 15.849], [-7.261, -0.015, 15.864], [-6.247, -5.258, 15.861], [-2.211, -1.757, 15.898], [-1.803, 7.756, 15.389], [-0.238, -0.057, 15.836], [-4.222, -3.512, 15.874], [-6.734, -2.633, 15.868], [-0.707, 2.586, 15.725], [-1.236, 5.199, 15.913], [-5.242, 1.712, 15.92], [-3.212, 3.455, 15.906], [-4.734, -0.899, 15.755], [-3.712, 6.041, 15.947], [-5.749, 4.295, 15.756], [-5.733, -3.809, 18.208], [-1.71, -0.33, 18.25], [-6.741, 1.414, 18.234], [-2.713, 4.898, 18.266], [-4.222, 0.539, 18.132], [-8.234, -2.935, 18.125], [-5.24, 5.75, 18.14], [-9.254, 2.263, 18.087], [-6.229, -1.193, 18.132], [-2.212, 2.282, 18.153], [-7.236, 4.009, 18.114], [-3.212, 7.498, 18.169], [-3.731, -2.066, 18.144], [-7.742, -5.542, 18.12], [-4.729, 3.153, 18.164], [-8.753, -0.304, 18.128], [-8.745, 3.725, 20.341], [-4.726, 7.204, 20.361], [-7.746, -1.478, 20.345], [-3.723, 1.989, 20.369], [-5.232, -2.346, 20.438], [-1.211, 1.124, 20.471], [-6.235, 2.864, 20.466], [-2.218, 6.346, 20.496], [-7.244, -4.095, 20.425], [-3.222, -0.619, 20.445], [-8.246, 1.127, 20.462], [-4.233, 4.597, 20.463], [-6.735, 5.458, 20.423], [-2.71, 8.935, 20.49], [-5.732, 0.252, 20.439], [-1.71, 3.728, 20.464]]}}, {"contact_face": "(111)", "contact_strains_percent": [-3.7, -3.7], "area_angstrom2": 97.6, "formula": "Ge100Ir72Nb23", "electron_barrier_eV": 0.63, "hole_barrier_eV": 0.02, "interface_energy_J_per_m2": 1.5, "rough_electron_barriers_at_the_semiconductors_upper_and_lower_faces_from_the_field_in_its_middle_eV": [0.57, 0.69], "k_mesh": [4, 4, 1], "largest_force_eV_per_angstrom": 0.054, "relaxation_settled": true, "thickest_mixed_layer_angstrom": 0.3, "contact_atoms": 95, "contact_atoms_over_3.6_angstrom_from_the_semiconductors": 62, "structure_from_the_learned_potential": {"lattice_angstrom": [[-2.007, 10.427, 0.0], [-8.027, -6.951, 0.0], [3.999, -1.169, 37.429]], "species": ["Nb", "Nb", "Nb", "Nb", "Ir", "Ir", "Ir", "Ir", "Ir", "Ir", "Ir", "Ir", "Ir", "Ir", "Ir", "Ir", "Ir", "Ir", "Ir", "Ge", "Ir", "Nb", "Ir", "Nb", "Nb", "Ir", "Ir", "Ir", "Ir", "Ir", "Ir", "Ir", "Ge", "Ge", "Ge", "Ge", "Ge", "Ge", "Ge", "Ge", "Ge", "Ge", "Ge", "Ge", "Ge", "Ge", "Ge", "Ge", "Ge", "Ge", "Ge", "Ge", "Ge", "Ge", "Ge", "Ge", "Ge", "Ge", "Ge", "Ge", "Ge", "Ge", "Ge", "Ge", "Ge", "Ge", "Ge", "Ge", "Ge", "Ge", "Ge", "Ge", "Ge", "Ge", "Ge", "Ge", "Ge", "Ge", "Ge", "Ge", "Ge", "Ge", "Ge", "Ge", "Ge", "Ge", "Ge", "Ge", "Ge", "Ge", "Ge", "Ge", "Ge", "Ge", "Ge", "Ge", "Ge", "Ge", "Ge", "Ge", "Ge", "Ge", "Ge", "Ge", "Ge", "Ge", "Ge", "Ge", "Ge", "Ge", "Ge", "Ge", "Ge", "Ge", "Ge", "Ge", "Ge", "Ge", "Ge", "Ge", "Ge", "Ge", "Ge", "Ge", "Ge", "Ge", "Ge", "Ge", "Ge", "Ge", "Ge", "Ir", "Ir", "Ir", "Ir", "Ir", "Ir", "Nb", "Ir", "Ir", "Ir", "Ir", "Ir", "Ir", "Nb", "Nb", "Nb", "Ir", "Ir", "Ir", "Ir", "Ir", "Ir", "Ir", "Ir", "Ir", "Ir", "Ir", "Ir", "Nb", "Nb", "Nb", "Nb", "Nb", "Nb", "Nb", "Nb", "Ir", "Ir", "Ir", "Ir", "Ir", "Ir", "Ir", "Ir", "Ir", "Ir", "Ir", "Ir", "Nb", "Nb", "Nb", "Nb", "Ir", "Ir", "Ir", "Ir", "Ir", "Ir", "Ir", "Ir", "Ir", "Ir", "Ir", "Ir"], "cartesian_positions_angstrom": [[-8.018, 2.325, -15.244], [-3.015, 0.589, -15.204], [-7.01, -2.903, -15.206], [-3.994, 5.81, -15.21], [-5.012, -1.151, -15.313], [-4.505, -3.762, -15.318], [-2.496, -2.017, -15.317], [-0.995, 2.308, -15.262], [-1.482, 4.936, -15.259], [-3.514, 3.201, -15.261], [-1.996, 7.535, -15.244], [-6.516, -5.496, -15.243], [-6.004, 4.068, -15.24], [-5.508, 1.458, -15.24], [-7.515, -0.293, -15.231], [-0.501, -0.278, -15.239], [-5.469, -2.605, -13.04], [-3.527, -0.896, -13.034], [-5.025, 6.997, -13.043], [-1.997, 3.485, -13.103], [-6.51, 2.623, -12.979], [-7.003, 5.243, -13.066], [-8.514, 0.87, -12.978], [-5.994, -0.012, -13.063], [-3.024, 8.694, -13.066], [-9.03, 3.483, -12.979], [-7.537, -4.369, -12.895], [-2.462, 6.088, -12.894], [-1.515, 0.878, -12.856], [-4.021, 1.78, -12.896], [-4.497, 4.37, -12.855], [-8.005, -1.747, -12.842], [-6.693, -2.996, -11.039], [-4.085, 6.128, -11.041], [-3.242, 0.364, -11.039], [-8.019, 2.328, -10.983], [-8.034, -5.947, -10.954], [-5.138, 2.993, -10.956], [-8.879, -0.499, -10.952], [-2.002, 3.475, -8.941], [-6.124, -3.37, -8.632], [-4.044, 6.802, -8.632], [-3.862, 0.042, -8.634], [-8.028, -6.841, -8.616], [-8.112, -0.06, -8.612], [-5.918, 3.426, -8.618], [-4.008, -2.317, -7.871], [-7.968, 4.677, -7.838], [-6.005, 1.092, -7.838], [-2.065, 8.136, -7.839], [-3.898, 4.52, -7.735], [-8.176, -2.358, -7.735], [-1.961, 1.311, -7.735], [-8.027, -2.317, -5.325], [-2.007, 8.11, -5.325], [-6.02, 1.158, -5.325], [-8.027, 4.634, -5.325], [-2.007, 1.158, -5.325], [-4.013, 4.634, -5.325], [-4.013, -2.317, -5.325], [-6.02, -1.158, -4.506], [-8.027, 2.317, -4.506], [-4.013, 2.317, -4.506], [-6.02, 5.793, -4.506], [-8.027, -4.634, -4.506], [-2.007, 5.793, -4.506], [-2.007, -1.158, -4.506], [-6.02, -1.158, -2.048], [-8.027, 2.317, -2.048], [-4.013, 2.317, -2.048], [-6.02, 5.793, -2.048], [-8.027, -4.634, -2.048], [-2.007, 5.793, -2.048], [-2.007, -1.158, -2.048], [-4.013, 0.0, -1.229], [-6.02, 3.476, -1.229], [-2.007, 3.476, -1.229], [-4.013, 6.951, -1.229], [-6.02, -3.476, -1.229], [-8.027, 0.0, -1.229], [-2.007, 10.427, -1.229], [-4.013, 0.0, 1.229], [-6.02, 3.476, 1.229], [-2.007, 3.476, 1.229], [-4.013, 6.951, 1.229], [-6.02, -3.476, 1.229], [-8.027, 0.0, 1.229], [0.0, 0.0, 1.229], [-2.007, 1.158, 2.048], [-4.013, 4.634, 2.048], [-8.027, -2.317, 2.048], [-2.007, 8.11, 2.048], [-4.013, -2.317, 2.048], [-6.02, 1.158, 2.048], [-8.027, 4.634, 2.048], [-2.007, 1.158, 4.506], [-4.013, 4.634, 4.506], [-8.027, -2.317, 4.506], [-2.007, 8.11, 4.506], [-4.013, -2.317, 4.506], [-6.02, 1.158, 4.506], [-8.027, 4.634, 4.506], [-8.027, -4.634, 5.325], [-2.007, 5.793, 5.325], [-6.02, -1.158, 5.325], [-8.027, 2.317, 5.325], [-2.007, -1.158, 5.325], [-4.013, 2.317, 5.325], [-6.02, 5.793, 5.325], [-6.076, 5.621, 7.741], [-4.142, 2.451, 7.741], [-7.852, 2.365, 7.743], [-5.968, -1.177, 7.835], [-8.072, -4.669, 7.838], [-2.017, 5.848, 7.84], [-2.01, -1.161, 7.87], [-7.945, 0.065, 8.618], [-4.166, 6.886, 8.633], [-3.996, 0.163, 8.63], [-2.104, 3.515, 8.625], [-6.013, -3.574, 8.629], [-9.909, 3.378, 8.634], [-6.022, 3.481, 9.025], [-7.192, 0.442, 10.984], [-2.833, 3.95, 10.988], [-6.036, -4.457, 10.984], [-8.027, -2.328, 11.03], [-4.054, 0.968, 11.037], [-4.854, 6.438, 11.035], [-9.175, 3.015, 11.036], [-2.008, -1.174, 11.014], [-8.042, 1.731, 12.862], [-3.508, 2.582, 12.888], [-6.516, 6.083, 12.882], [-3.977, 5.184, 12.913], [-5.557, 0.839, 12.934], [-8.53, 4.374, 12.943], [-6.019, 3.468, 13.062], [-3.011, -0.032, 13.022], [-4.499, 7.823, 13.033], [-2.532, 9.558, 13.026], [-7.018, -3.483, 13.024], [-1.508, 4.327, 13.034], [-7.532, -0.874, 13.038], [-5.012, -1.747, 13.152], [-1.006, 1.727, 13.152], [-2.007, 6.948, 13.148], [-6.533, 2.023, 15.248], [-4.516, 3.748, 15.247], [-7.017, 4.632, 15.248], [-2.019, 2.881, 15.303], [-5.51, -3.201, 15.299], [-8.531, 0.293, 15.298], [-2.51, 5.49, 15.302], [-6.026, -0.586, 15.31], [-7.524, -4.93, 15.308], [-3.011, 8.103, 15.319], [-1.509, 0.282, 15.321], [-3.515, -1.458, 15.324], [-4.032, 1.148, 15.266], [-9.024, 2.905, 15.258], [-5.008, 6.349, 15.258], [-8.027, -2.327, 15.298], [-6.019, -4.643, 17.651], [-2.01, -1.164, 17.662], [-7.023, 0.579, 17.647], [-3.016, 4.046, 17.646], [-9.031, -1.166, 17.576], [-5.022, 2.308, 17.572], [-8.028, -6.38, 17.588], [-4.016, -2.909, 17.588], [-6.524, -2.036, 17.586], [-2.519, 1.44, 17.595], [-7.528, 3.184, 17.565], [-3.522, 6.654, 17.578], [-8.531, -3.772, 17.588], [-4.516, -0.291, 17.597], [-9.531, 1.45, 17.58], [-5.519, 4.916, 17.566], [-6.03, 3.478, 19.848], [-2.01, 6.948, 19.812], [-5.021, -1.752, 19.856], [-0.998, 1.735, 19.856], [-7.027, -3.48, 19.889], [-3.018, -0.005, 19.904], [-8.032, 1.74, 19.875], [-4.024, 5.208, 19.874], [-6.524, 6.074, 19.891], [-2.509, 9.557, 19.884], [-5.522, 0.868, 19.895], [-1.505, 4.34, 19.874], [-8.532, 4.338, 19.891], [-4.522, 7.809, 19.885], [-7.526, -0.878, 19.874], [-3.516, 2.6, 19.895]]}, "structure_relaxed_in_r2scan": {"lattice_angstrom": [[-2.007, 10.427, 0.0], [-8.027, -6.951, 0.0], [4.021, -1.154, 37.438]], "species": ["Nb", "Nb", "Nb", "Nb", "Ir", "Ir", "Ir", "Ir", "Ir", "Ir", "Ir", "Ir", "Ir", "Ir", "Ir", "Ir", "Ir", "Ir", "Ir", "Ge", "Ir", "Nb", "Ir", "Nb", "Nb", "Ir", "Ir", "Ir", "Ir", "Ir", "Ir", "Ir", "Ge", "Ge", "Ge", "Ge", "Ge", "Ge", "Ge", "Ge", "Ge", "Ge", "Ge", "Ge", "Ge", "Ge", "Ge", "Ge", "Ge", "Ge", "Ge", "Ge", "Ge", "Ge", "Ge", "Ge", "Ge", "Ge", "Ge", "Ge", "Ge", "Ge", "Ge", "Ge", "Ge", "Ge", "Ge", "Ge", "Ge", "Ge", "Ge", "Ge", "Ge", "Ge", "Ge", "Ge", "Ge", "Ge", "Ge", "Ge", "Ge", "Ge", "Ge", "Ge", "Ge", "Ge", "Ge", "Ge", "Ge", "Ge", "Ge", "Ge", "Ge", "Ge", "Ge", "Ge", "Ge", "Ge", "Ge", "Ge", "Ge", "Ge", "Ge", "Ge", "Ge", "Ge", "Ge", "Ge", "Ge", "Ge", "Ge", "Ge", "Ge", "Ge", "Ge", "Ge", "Ge", "Ge", "Ge", "Ge", "Ge", "Ge", "Ge", "Ge", "Ge", "Ge", "Ge", "Ge", "Ge", "Ge", "Ge", "Ir", "Ir", "Ir", "Ir", "Ir", "Ir", "Nb", "Ir", "Ir", "Ir", "Ir", "Ir", "Ir", "Nb", "Nb", "Nb", "Ir", "Ir", "Ir", "Ir", "Ir", "Ir", "Ir", "Ir", "Ir", "Ir", "Ir", "Ir", "Nb", "Nb", "Nb", "Nb", "Nb", "Nb", "Nb", "Nb", "Ir", "Ir", "Ir", "Ir", "Ir", "Ir", "Ir", "Ir", "Ir", "Ir", "Ir", "Ir", "Nb", "Nb", "Nb", "Nb", "Ir", "Ir", "Ir", "Ir", "Ir", "Ir", "Ir", "Ir", "Ir", "Ir", "Ir", "Ir"], "cartesian_positions_angstrom": [[-8.028, 2.317, -15.155], [-3.024, 0.576, -15.118], [-7.016, -2.908, -15.118], [-4.008, 5.804, -15.12], [-5.026, -1.153, -15.29], [-4.517, -3.775, -15.283], [-2.498, -2.024, -15.293], [-1.002, 2.303, -15.248], [-1.494, 4.931, -15.245], [-3.523, 3.19, -15.247], [-2.004, 7.531, -15.214], [-6.523, -5.507, -15.215], [-6.011, 4.059, -15.211], [-5.519, 1.45, -15.207], [-7.525, -0.303, -15.203], [-0.512, -0.283, -15.206], [-5.474, -2.612, -12.995], [-3.536, -0.903, -12.994], [-5.034, 6.988, -12.995], [-2.005, 3.474, -13.072], [-6.506, 2.622, -12.926], [-7.014, 5.229, -13.039], [-8.524, 0.845, -12.934], [-6.01, -0.023, -13.033], [-3.034, 8.687, -13.037], [-9.051, 3.481, -12.926], [-7.521, -4.385, -12.874], [-2.478, 6.104, -12.872], [-1.529, 0.876, -12.836], [-4.047, 1.755, -12.871], [-4.501, 4.362, -12.837], [-8.015, -1.76, -12.82], [-6.685, -3.014, -11.002], [-4.086, 6.14, -11.001], [-3.274, 0.339, -11.002], [-8.026, 2.315, -10.937], [-8.088, -5.98, -10.903], [-5.144, 3.046, -10.901], [-8.848, -0.531, -10.9], [-2.011, 3.48, -8.972], [-6.13, -3.37, -8.591], [-4.051, 6.804, -8.589], [-3.873, 0.047, -8.59], [-8.052, -6.841, -8.555], [-8.113, -0.071, -8.556], [-5.918, 3.442, -8.556], [-4.013, -2.317, -7.861], [-7.982, 4.67, -7.836], [-6.012, 1.101, -7.834], [-2.061, 8.129, -7.834], [-3.878, 4.521, -7.725], [-8.19, -2.379, -7.728], [-1.979, 1.335, -7.726], [-8.027, -2.317, -5.325], [-2.007, 8.11, -5.325], [-6.02, 1.158, -5.325], [-8.027, 4.634, -5.325], [-2.007, 1.158, -5.325], [-4.013, 4.634, -5.325], [-4.013, -2.317, -5.325], [-6.02, -1.158, -4.506], [-8.027, 2.317, -4.506], [-4.013, 2.317, -4.506], [-6.02, 5.793, -4.506], [-8.027, -4.634, -4.506], [-2.007, 5.793, -4.506], [-2.007, -1.158, -4.506], [-6.02, -1.158, -2.048], [-8.027, 2.317, -2.048], [-4.013, 2.317, -2.048], [-6.02, 5.793, -2.048], [-8.027, -4.634, -2.048], [-2.007, 5.793, -2.048], [-2.007, -1.158, -2.048], [-4.013, 0.0, -1.229], [-6.02, 3.476, -1.229], [-2.007, 3.476, -1.229], [-4.013, 6.951, -1.229], [-6.02, -3.476, -1.229], [-8.027, 0.0, -1.229], [-2.007, 10.427, -1.229], [-4.013, 0.0, 1.229], [-6.02, 3.476, 1.229], [-2.007, 3.476, 1.229], [-4.013, 6.951, 1.229], [-6.02, -3.476, 1.229], [-8.027, 0.0, 1.229], [0.0, 0.0, 1.229], [-2.007, 1.158, 2.048], [-4.013, 4.634, 2.048], [-8.027, -2.317, 2.048], [-2.007, 8.11, 2.048], [-4.013, -2.317, 2.048], [-6.02, 1.158, 2.048], [-8.027, 4.634, 2.048], [-2.007, 1.158, 4.506], [-4.013, 4.634, 4.506], [-8.027, -2.317, 4.506], [-2.007, 8.11, 4.506], [-4.013, -2.317, 4.506], [-6.02, 1.158, 4.506], [-8.027, 4.634, 4.506], [-8.027, -4.634, 5.325], [-2.007, 5.793, 5.325], [-6.02, -1.158, 5.325], [-8.027, 2.317, 5.325], [-2.007, -1.158, 5.325], [-4.013, 2.317, 5.325], [-6.02, 5.793, 5.325], [-6.058, 5.601, 7.736], [-4.15, 2.439, 7.737], [-7.849, 2.368, 7.735], [-5.979, -1.193, 7.82], [-8.078, -4.658, 7.823], [-1.996, 5.845, 7.82], [-2.006, -1.163, 7.918], [-7.928, 0.061, 8.577], [-4.135, 6.862, 8.583], [-4.017, 0.143, 8.588], [-2.109, 3.523, 8.566], [-6.008, -3.596, 8.564], [-9.897, 3.397, 8.587], [-6.017, 3.464, 9.0], [-7.132, 0.431, 10.929], [-2.794, 4.028, 10.923], [-6.092, -4.44, 10.923], [-8.023, -2.311, 11.04], [-4.169, 0.848, 11.012], [-4.673, 6.393, 11.011], [-9.199, 3.173, 11.013], [-2.004, -1.16, 10.992], [-8.025, 1.78, 12.686], [-3.535, 2.577, 12.658], [-6.475, 6.063, 12.662], [-3.971, 5.183, 13.049], [-5.549, 0.856, 13.064], [-8.515, 4.386, 13.055], [-6.009, 3.481, 13.169], [-3.021, -0.027, 13.018], [-4.478, 7.82, 13.016], [-2.518, 9.584, 13.008], [-6.991, -3.484, 13.03], [-1.516, 4.324, 13.041], [-7.523, -0.843, 13.034], [-4.997, -1.79, 13.206], [-1.05, 1.754, 13.207], [-1.959, 6.992, 13.2], [-6.522, 2.026, 15.321], [-4.502, 3.761, 15.323], [-7.014, 4.642, 15.315], [-2.005, 2.904, 15.363], [-5.518, -3.197, 15.357], [-8.512, 0.287, 15.354], [-2.508, 5.494, 15.335], [-6.015, -0.573, 15.342], [-7.51, -4.925, 15.336], [-2.999, 8.116, 15.342], [-1.507, 0.289, 15.343], [-3.504, -1.456, 15.345], [-4.014, 1.172, 15.273], [-9.008, 2.898, 15.263], [-5.019, 6.358, 15.261], [-8.017, -2.318, 15.278], [-6.01, -4.631, 17.722], [-2.001, -1.156, 17.717], [-7.017, 0.586, 17.714], [-3.002, 4.054, 17.716], [-9.022, -1.16, 17.615], [-5.007, 2.319, 17.618], [-8.015, -6.375, 17.608], [-4.005, -2.895, 17.623], [-6.514, -2.022, 17.627], [-2.502, 1.449, 17.63], [-7.519, 3.19, 17.614], [-3.515, 6.662, 17.596], [-8.516, -3.766, 17.624], [-4.505, -0.279, 17.61], [-9.524, 1.455, 17.616], [-5.513, 4.926, 17.616], [-6.021, 3.484, 19.887], [-1.998, 6.956, 19.854], [-5.01, -1.747, 19.892], [-0.99, 1.743, 19.892], [-7.017, -3.473, 19.931], [-3.007, 0.002, 19.942], [-8.02, 1.747, 19.922], [-4.009, 5.215, 19.921], [-6.51, 6.082, 19.928], [-2.5, 9.566, 19.928], [-5.508, 0.87, 19.934], [-1.496, 4.347, 19.924], [-8.525, 4.349, 19.92], [-4.51, 7.819, 19.922], [-7.513, -0.87, 19.922], [-3.508, 2.603, 19.938]]}}], "notes_on_the_results": {"notes": ["at hole barriers under 0.02 eV the Fermi level is inside r²SCAN's own valence band, whose holes may hold the barrier up", "the search could add or remove atoms at the chemical potentials given, as if from a reservoir, and the interface energy includes what that gained; had the two crystals been their only source, with pure elements left over, the same cells would give 1.61 J/m², or less if those elements reacted in turn"]}, "run_times": ["structure search with the learned potential PET-MAD, 2 runs (195 to 202 atoms): 998 to 1,661 s each on 16 vCPUs (AMD EPYC).", "r²SCAN relaxation in our DFT code, 2 runs (195 to 202 atoms): 385 to 553 s each on 60 vCPUs (AMD EPYC, Intel Xeon).", "r²SCAN single point in our DFT code (202 atoms): 827 s on 60 vCPUs (AMD EPYC).", "r²SCAN single point in our DFT code (195 atoms): 354 s on 60 vCPUs (AMD EPYC)."]}